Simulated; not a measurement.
{"formula": "Y2RhCuGa4", "space_group": "Amm2", "property": "orbital make-up of the electronic states", "method": {"name": "r²SCAN, with Löwdin's projections of the states", "program": "our DFT code", "known_error": "In our tests on 61 crystals, our DFT code and VASP agreed within 0.05 eV on a centre and 1 point on a share nine times in ten, but another choice of orbitals often changes a share by 10 to 60% of itself, and typically moves a centre by 0.1 eV, or by 0.3 for an early metal's d and 0.7 for a metal's p."}, "notes": ["Our DFT code projects the states on free atoms' orbitals, made orthogonal by Löwdin's method, and our own script averages over energy, so counts and shares are approximate.", "A shell's centre is the mean energy of the middle 80% of its filled states, over all its element's atoms, and its marks are the means around their 10% and 90% points. Its count includes its share of the bonds, so a formally empty shell has one too.", "Energies are from the Fermi level, and states are counted down to −12 eV, or −17 for Y 4d, Ga 4s and Ga 4p. A shell may have gaps between its marks, so its centre is a mean and needn't be a level. Weight in a distant band can pull a mark far out, and the centre too.", "Densities of states are of both spins, and are converged to about 5%, except beside narrow peaks and in dips. Those at the Fermi level are averaged over about 0.1 eV, so beside a steep edge they take in its tail.", "The rest of the states lies in shells that aren't named, such as most elements' outer s, or in no orbital, as between the atoms. Most metals' empty p shells aren't projected on, so their neighbours' counts and shares take in part of that weight.", "The d shell of Y is wide enough to take in part of the neighbours' states, so its weight in the filled states and at the Fermi level can be too high."], "values": {"filled_shells": {"Y 4d": {"electrons_per_atom": 2.1, "centre_eV": -2.5, "lower_mark_eV": -6.8, "upper_mark_eV": -0.3}, "Rh 4d": {"electrons_per_atom": 8.3, "centre_eV": -2.53, "lower_mark_eV": -4.2, "upper_mark_eV": -1.1}, "Cu 3d": {"electrons_per_atom": 9.6, "centre_eV": -3.49, "lower_mark_eV": -4.1, "upper_mark_eV": -2.6}, "Ga 4s": {"electrons_per_atom": 1.1, "centre_eV": -6.67, "lower_mark_eV": -9.0, "upper_mark_eV": -2.3}, "Ga 4p": {"electrons_per_atom": 2.3, "centre_eV": -2.9, "lower_mark_eV": -7.0, "upper_mark_eV": -0.6}}, "states_at_the_fermi_level_per_eV_per_atom": 0.38, "mean_states_per_eV_per_atom_in_ranges_from_the_fermi_level": {"−1.5 to 0 eV": 0.56, "−0.3 to 0 eV": 0.45, "0 to 0.3 eV": 0.32, "0 to 1.5 eV": 0.32}, "shares_at_the_fermi_level_percent": {"Y 4d": 41, "Ga 4p": 35, "Rh 4d": 12, "Ga 4s": 4, "Cu 3d": 3, "the rest": 6}, "states_at_the_fermi_level_per_eV_per_atom_of_its_element": {"Y 4d": 0.61, "Rh 4d": 0.36, "Cu 3d": 0.08, "Ga 4s": 0.027, "Ga 4p": 0.26}}, "structure": {"cell": {"a": 6.649, "b": 4.241, "c": 10.113}, "sites": [["Y", "2a", 0, 0, 0], ["Y", "2b", 0.5, 0, 0.1599], ["Rh", "2a", 0, 0, 0.2853], ["Cu", "2b", 0.5, 0, 0.872], ["Ga", "4c", 0.1974, 0, 0.7149], ["Ga", "4c", 0.3081, 0, 0.4445]], "relaxed_in": "r²SCAN", "starting_structure": "a calculated one from the Open Quantum Materials Database"}, "ground_state": {"method": "r²SCAN", "program": "our DFT code", "energy_above_hull_meV_per_atom": 9, "magnetic_order": "none"}, "notes_on_the_results": {"notes": ["Within 1.5 eV of the Fermi level the density of states, per eV and atom and averaged over about 0.1 eV, is highest (0.64) at −1.10 eV. Within 1.5 eV of the Fermi level it is lowest (0.23) at +1.25 eV."]}, "run_times": {"this_property": ["Our DFT code, r²SCAN single point with density of states (8 atoms, 486 k-points, 2,890-point k-mesh for the density of states): 57 s on 16 vCPUs (AMD EPYC)."]}}